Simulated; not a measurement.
{"formula": "Sr3Au3Ga8", "space_group": "C2/m", "property": "plasma frequency and Fermi velocity", "method": {"name": "r²SCAN", "program": "The DFT code and BoltzTraP2 26.3.1", "known_error": "In our tests on 28 metals, its plasma frequencies missed the measured ones by 13% in the median and were mostly too high, most of all in the magnets Fe and FeSn, at 1.7 and 2.6 times the measured."}, "notes": ["BoltzTraP2 interpolated the bands from 4236 irreducible k-points. The sums over the Fermi surface are at 300 K, without spin–orbit coupling. The plasma frequency is Drude's, unscreened. All electrons are taken to have one mean free path λ, which isn't calculated. Correlations that make electrons heavier are left out."], "values": {"plasma_frequency_eV": 3.65, "rms_fermi_velocity_1e5_m_per_s": 5.94, "resistivity_times_mean_free_path_1e-16_ohm_m2": 23.2, "lowest_plasma_frequency_eV": 3.09, "highest_plasma_frequency_eV": 4.49, "resistivity_times_mean_free_path_along_best_axis_1e-16_ohm_m2": 15.4, "resistivity_times_mean_free_path_along_worst_axis_1e-16_ohm_m2": 31.8}, "structure": {"cell": {"a": 16.354, "b": 4.497, "c": 9.762, "beta": 125.86}, "sites": [["Sr", "2a", 0, 0, 0], ["Sr", "4i", 0.2987, 0, 0.2971], ["Au", "2c", 0, 0, 0.5], ["Au", "4i", 0.3475, 0, 0.9883], ["Ga", "4i", 0.1454, 0, 0.8666], ["Ga", "4i", 0.1443, 0, 0.426], ["Ga", "4i", 0.339, 0, 0.7053], ["Ga", "4i", 0.4979, 0, 0.6902]], "relaxed_in": "r²SCAN", "starting_structure": "a calculated one from the Alexandria database"}, "ground_state": {"method": "r²SCAN", "program": "dft", "energy_above_hull_meV_per_atom": 94, "magnetic_order": "none"}, "notes_on_the_results": {"notes": ["The plasma frequency is 4.49 eV along b, 3.19 along [10−1] and 3.09 at 21° from the normal to the ab plane, with a root mean square of 3.65. On their own k-mesh, these sums have 0.30 states per eV and atom at the Fermi level.", "The resistivity times λ is 15.4 × 10⁻¹⁶ Ω m² along b, 30.5 at 11° from a and 31.8 at 11° from the normal to the ab plane, with a harmonic mean of 23.2."]}, "run_times": {"this_property": ["r²SCAN single point with band energies, 11 runs (14 atoms, 160 k-points): from 14 s (bands at 85 k-points) to 2.9 min (bands at 1,412 k-points) on 16 vCPUs, summing to 10 min.", "BoltzTraP2, band interpolation and Boltzmann transport, 4 runs (14 atoms, 6 bands): from 3 s (85 irreducible k-points) to 10 s (1,412 irreducible k-points) on 4 vCPUs (Intel Xeon), summing to 20 s.", "BoltzTraP2, band interpolation and Boltzmann transport (14 atoms, 6 bands, 4,236 irreducible k-points): 43 s on 32 vCPUs (AMD EPYC).", "Together these used 3.2 vCPU-hours."]}}